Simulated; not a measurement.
{"step": "Ni(CH2CHCH2)2* → Ni(CH2CHCH2)* + CH2CHCH2*", "face": "NiSi(111)", "about": "Part of a network of reactions for the thermal atomic layer deposition of NiSi on itself. The slab was cut from the crystal at rev-vdW-DF2's lattice (a = 5.156, b = 3.364, c = 5.600 Å), and is 8.2 Å thick, with its lowest 57% of atoms held and Ni and Si outermost. In rev-vdW-DF2 it had the lowest surface energy, by only 1 to 3%, of 39 endings of 9 low-index faces that aren't polar, each in its smallest cell, at chemical potentials midway between those of the film's equilibria with its two neighbouring solids. In rev-vdW-DF2's tests of this slab with Cl, CO and an adatom, a finer k-mesh than the energies' moved an energy of adsorption by up to 0.01 eV (0.8%), a wider cell (where the site was the same) by 0.009 eV (0.7%), and more held layers by 0.03 eV (2.3%), where the percentages are of those energies' mean size.", "method": "Plane-wave PAW DFT in our DFT code. rev-vdW-DF2 made the structures and vibrations, from starts that learned potentials proposed, and r²SCAN+rVV10, optB88-vdW and RPBE are single points on those structures. optB88-vdW is close kin to rev-vdW-DF2, so their agreement shows little, and RPBE has no dispersion, so it binds large fragments too weakly. A star marks what is adsorbed. Each fragment is alone in its cell on a clean face, where a film that grows is crowded and rough. Energies are electronic, with no zero-point energy unless they say so. The slab is Ni42Si48, with its lowest 51 atoms held, in a cell of 1.16 nm² by 25 Å, with a dipole correction. Its k-mesh is 2×2 shifted for structures and 3×3 shifted for energies, which are extrapolated from a Gaussian smearing of 0.2 eV. Each energy had a search for lower electronic states. rev-vdW-DF2's also tested for a magnet, and the other methods have spin only where it found one. Wavenumbers are with the slab held still, so by the reduced mass the stretch of a bond to one of its atoms is too low, by up to about half where that atom is much the lighter. Reactants and products are each at their lowest found, and apart, from runs that aren't among those timed here. For a metal complex that any cycle doses, a whole silane, H2, O2, O3 and N2O, that is only among the forms in which it lands from the gas. Free molecules and solids were relaxed in rev-vdW-DF2 too, in cells and meshes of their own, and each method has one cutoff for them and the slab. Atoms count as bonded within 1.22 times the sum of their covalent radii plus 0.1 Å, and hollows of different stacking aren't told apart.", "search": "The learned potential PET-MAD began 32 scans, and refined the lowest, which it also tried at 24 other places. Another learned potential climbed from 32 copies of the lowest tops. DFT tried 3 of the lowest paths, and a lower one may exist. Moves between sites and conformers are taken to be faster than the step. One calculator jumped between all these structures, which is the likely cause of any warning on its trajectory's energy.", "known_errors": ["Against 15 barriers of small molecules on Ru, Rh, Ir and NiAl, derived from measurements (three are those of functionals that match molecular beams, one of them RPBE), the mean absolute error was 0.41 eV (46% of the mean size) in rev-vdW-DF2, 0.50 (55%) in r²SCAN+rVV10, 0.35 (39%) in optB88-vdW and 0.16 (18%) in RPBE. On average rev-vdW-DF2 put the 7 from the gas 0.56 eV (77%) too low, the 5 splittings on the surface 0.29 eV (31%) too low and the 3 recombinations 0.28 eV (22%) too high. In rev-vdW-DF2, 29 differences between them of over 0.2 eV (0.87 on average) were 58% off, and 86% had the right sign. So rev-vdW-DF2 missed our pass mark (0.2 eV and 25%, with differences under 50% off and 85% right in sign). RPBE met it. Trends between faces are barely tested. No measured case had a halogen, a precursor or a large ligand, or was on Mo or a silicide.", "In all 26 whole reactions that were checked against tabulated enthalpies (of metal halides, carbonyls and RuO₄), all four methods put the way from the gaseous precursor to the film too far uphill, by a mean 1.6 to 1.9 eV a molecule (47% to 57% of the mean size). Their spread doesn't show this error, and how it's shared among the steps is unknown.", "A random 162 steps were searched again on PET-MAD alone, about three times as hard and from another seed. In rev-vdW-DF2 its top was over 0.1 eV lower (about 14% of a typical barrier) in 24, and that much higher in 11. Only 10 of the lower ones were converged saddles that lead to the products, and those were at most 0.5 eV lower.", "As a test of the program alone, VASP made r²SCAN+rVV10 single points on the same structures for 1099 steps of smaller fragments without spin. Its barriers differed from our DFT code's by a mean 0.004 eV (0.6% of their mean size), and by at most 0.03."], "outcome": "The top is a saddle that was converged on DFT's forces, with a negative curvature along its mode. DFT relaxations from its two sides gave the structures before and after it. Those could stop at 0.05 eV/Å, so either may be a shelf and no true minimum.", "top_above_the_reactants_eV": {"rev-vdW-DF2": 0.6, "r²SCAN+rVV10": 0.63, "optB88-vdW": 0.67, "RPBE": 0.82, "range": "0.22 eV, 32% of their mean size (0.07 eV without RPBE)"}, "top_above_the_free_molecule_eV": {"rev-vdW-DF2": -2.61, "r²SCAN+rVV10": -2.93, "optB88-vdW": -2.58, "RPBE": -0.97, "range": "1.96 eV, 86% of their mean size (0.35 eV without RPBE)", "signs": "agree"}, "reaction_energy_eV": {"rev-vdW-DF2": -1.67, "r²SCAN+rVV10": -1.85, "optB88-vdW": -1.61, "RPBE": -1.55, "range": "0.30 eV, 18% of their mean size (0.24 eV without RPBE)", "signs": "agree"}, "rates": {"about": "By transition-state theory, at kT/h over the highest in free energy of the top and the two sides, with no tunnelling, diffusion or count of equivalent paths. Where two fragments meet, a constant is per site, and is to be multiplied by both coverages. The adsorbate's atoms vibrate harmonically on a rigid slab, with imaginary modes and those under 50 cm⁻¹ raised to that, which understates the entropy of what is loosely bound.", "°C": [200, 300, 400], "forward": {"rev-vdW-DF2_zero_point_change_to_the_top_eV": -0.06, "rev-vdW-DF2_prefactor_over_the_top_at_300_°C_per_s": "2.4e+12", "log10_rate_constant_per_s": {"rev-vdW-DF2": [6.6, 7.6, 8.4], "r²SCAN+rVV10": [6.3, 7.4, 8.1], "optB88-vdW": [5.8, 7.0, 7.8], "RPBE": [4.3, 5.7, 6.7], "range": [2.3, 1.9, 1.7], "range_without_RPBE": [0.8, 0.6, 0.6]}}, "backward": {"rev-vdW-DF2_zero_point_change_to_the_top_eV": -0.07, "rev-vdW-DF2_prefactor_over_the_top_at_300_°C_per_s": "1.7e+13", "log10_rate_constant_per_s": {"rev-vdW-DF2": [-10.3, -6.1, -3.2], "r²SCAN+rVV10": [-12.6, -8.0, -4.8], "optB88-vdW": [-10.4, -6.2, -3.3], "RPBE": [-11.4, -7.0, -4.0], "range": [2.3, 1.9, 1.6], "range_without_RPBE": [2.3, 1.9, 1.6]}}, "from_the_gas": {"about": "Of an ideal gas that is trapped at every collision, and then either leaves or takes this step, on 15 sites a nm².", "collisions_per_site_and_s_at_10_Pa": [6800.0, 6200.0, 5700.0], "log10_chance_per_collision": {"rev-vdW-DF2": [0.0, 0.0, 0.0], "r²SCAN+rVV10": [0.0, 0.0, 0.0], "optB88-vdW": [0.0, 0.0, 0.0], "RPBE": [0.0, 0.0, 0.0], "range": [0.0, 0.0, 0.0], "range_without_RPBE": [0.0, 0.0, 0.0]}}}, "in_rev-vdW-DF2": {"apart": {"Ni(CH2CHCH2)2*": "Ni to 2 Ni and 1 Si; C to 1 Si (×2)", "Ni(CH2CHCH2)*": "Ni to 1 Ni and 3 Si; C to 1 Si", "CH2CHCH2*": "C to 1 Si (×3)"}, "along_the_path": {"before": {"eV_against_the_top_on_the_structures_mesh": -0.03, "parting_Ni1–C5_Å": 2.19, "bonded": "Ni to 1 Ni and 3 Si; C to 1 Si (×2); C to 1 Ni"}, "top": {"eV_against_the_top_on_the_structures_mesh": 0.0, "parting_Ni1–C5_Å": 2.45, "bonded": "Ni to 1 Ni and 3 Si; C to 1 Si (×2); C to 1 Ni"}, "after": {"eV_against_the_top_on_the_structures_mesh": -1.22, "parting_Ni1–C5_Å": 3.87, "bonded": "Ni to 3 Si; C to 1 Si (×2); C to 1 Ni (×2)"}}, "at_the_top": {"bonds_to_the_slab_Å": {"Ni1–Si(s)": [2.22, 2.28, 2.43], "Ni1–Ni(s)": [2.77], "C2–Si(s)": [1.91], "C7–Ni(s)": [2.1], "C15–Si(s)": [1.95]}, "own_bonds_Å": {"C2–C5": 1.51, "C5–C7": 1.46, "Ni1–C10": 2.15, "C10–C13": 1.38, "C13–C15": 1.49}, "bader_charge_e": -1.58, "bader_charges_e": {"Ni1": -0.11, "C2": -0.63, "C5": -0.13, "C7": -0.16, "C10": -0.15, "C13": -0.05, "C15": -0.59}, "work_function_eV": {"clean": 4.92, "with_it": 4.13}, "d_band_centre_of_the_bonded_atoms_when_clean_eV": -1.96, "largest_move_of_a_slab_atom_Å": 0.19, "wavenumbers_cm-1": "201i 101 110 118 133 149 186 195 228 280 304 342 386 406 419 491 498 533 665 686 698 766 852 886 897 925 934 1000 1019 1041 1074 1086 1154 1175 1248 1282 1371 1377 1397 1410 1504 2874 2912 2927 2951 2980 3002 3008 3042 3084 3133", "structure_Å": "Ni1 0.00 0.00 0.99; C2 -3.28 0.13 1.91; H3 -3.15 1.19 2.16; H4 -4.14 -0.28 2.48; C5 -2.05 -0.71 2.11; H6 -1.42 -0.44 2.97; C7 -2.34 -2.12 1.85; H8 -3.32 -2.44 2.23; H9 -1.57 -2.85 2.13; C10 1.40 -0.48 2.54; H11 0.92 0.28 3.18; H12 2.46 -0.31 2.33; C13 0.84 -1.74 2.44; H14 -0.13 -1.89 2.91; C15 1.51 -2.99 1.98; H16 2.54 -3.04 2.37; H17 0.96 -3.87 2.35; Si(s) -1.18 -0.96 -0.63; Ni(s) -1.83 1.36 -0.58; Si(s) 0.27 2.09 -0.22; Si(s) 1.91 0.06 -0.26; Si(s) -3.52 -0.09 0.03; Ni(s) -2.91 -2.42 -0.15; Si(s) 1.81 -3.28 0.07"}}, "run_times": ["a search for a fragment's poses with the learned potential PET-MAD (107 atoms): 1,981 s on 16 vCPUs (AMD EPYC).", "a search for a step's saddles with the learned potential PET-MAD (107 atoms): 2,399 s on 16 vCPUs (AMD EPYC).", "rev-vdW-DF2 search for a saddle and its ends in our DFT code, with the learned potential PET-MAD choosing the steps, 2 runs (107 atoms): 576 to 918 s each on 16 vCPUs (AMD EPYC).", "rev-vdW-DF2 relaxation of a slab in our DFT code (90 atoms): 40 s on 16 vCPUs (AMD EPYC).", "rev-vdW-DF2 single point on a slab in our DFT code, with a search for lower electronic states, 3 runs (90 to 107 atoms): 27 to 255 s each on 16 vCPUs (AMD EPYC).", "r²SCAN+rVV10 single point on a slab in our DFT code, with a search for lower electronic states, 2 runs (90 to 107 atoms): 126 to 189 s each on 16 vCPUs (AMD EPYC).", "optB88-vdW single point on a slab in our DFT code, with a search for lower electronic states, 2 runs (90 to 107 atoms): 44 to 63 s each on 16 vCPUs (AMD EPYC).", "RPBE single point on a slab in our DFT code, with a search for lower electronic states, 2 runs (90 to 107 atoms): 29 to 79 s each on 16 vCPUs (AMD EPYC).", "searches for saddles and their ends with a learned potential, and not DFT (107 atoms): 17 s on one shared H100.", "rev-vdW-DF2 force constants of an adsorbate by finite differences in our DFT code, 3 runs (107 atoms): 557 to 795 s each on 16 vCPUs (AMD EPYC)."]}